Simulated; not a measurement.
{"formula": "C5H6ClCrNO3", "space_group": "Cc", "property": "orbital make-up of the electronic states", "method": {"name": "r²SCAN+rVV10, with Löwdin's projections of the states", "program": "our DFT code", "known_error": "In our tests on 61 crystals, our DFT code and VASP agreed within 0.05 eV on a centre and 1 point on a share nine times in ten, but another choice of orbitals often changes a share by 10 to 60% of itself, and typically moves a centre by 0.1 eV, or by 0.3 for an early metal's d and 0.7 for a metal's p."}, "notes": ["Our DFT code projects the states on free atoms' orbitals, made orthogonal by Löwdin's method, and our own script averages over energy, so counts and shares are approximate.", "A shell's centre is the mean energy of the middle 80% of its filled states, over all its element's atoms, and its marks are the means around their 10% and 90% points. Its count includes its share of the bonds, so a formally empty shell has one too.", "Energies are from the valence-band top, and states are counted down to −12 eV. A shell may have gaps between its marks, so its centre is a mean and needn't be a level. Weight in a distant band can pull a mark far out, and the centre too.", "The shares of the highest filled and the lowest empty state are means over any states that are degenerate with them. Those within 0.3 eV can differ, since a flatter band nearby can outweigh that state.", "The rest of the states lies in shells that aren't named, such as most elements' outer s, or in no orbital, as between the atoms. Most metals' empty p shells aren't projected on, so their neighbours' counts and shares take in part of that weight.", "The remaining notes are on the crystal's structure and ground state.", "In a crystal of molecules, the gap in r²SCAN+rVV10 was typically 35 to 45% narrower than by G₀W₀ in our tests."], "caution": "Some of these results are doubtful; see the notes after them.", "structure": {"cell": {"a": 7.136, "b": 8.403, "c": 12.977, "beta": 95.41}, "sites": [["N", "4a", 0.0031, 0.0949, -0.0003], ["H", "4a", 0.0582, 0.1647, 0.9442], ["H", "4a", 0.0669, 0.1126, 0.4245], ["H", "4a", 0.2915, 0.3557, 0.7155], ["H", "4a", 0.2942, 0.3468, 0.2055], ["H", "4a", 0.4322, 0.2014, 0.5756], ["H", "4a", 0.4314, 0.2155, 0.0562], ["Cr", "4a", 0.0184, 0.4871, 0.8641], ["C", "4a", 0.0048, 0.0638, 0.4905], ["C", "4a", 0.3504, 0.4172, 0.6526], ["C", "4a", 0.3522, 0.4175, 0.1462], ["C", "4a", 0.428, 0.3299, 0.5774], ["C", "4a", 0.4298, 0.3436, 0.0643], ["O", "4a", 0.132, 0.3211, 0.8652], ["O", "4a", 0.1586, 0.3655, 0.3611], ["O", "4a", 0.4011, -0.0015, 0.9626], ["Cl", "4a", 0.3234, 0.0057, 0.2257]], "relaxed_in": "r²SCAN+rVV10", "starting_structure": "a measured one from the Crystallography Open Database"}, "values": {"filled_shells": {"N 2p": {"electrons_per_atom": 3.5, "centre_eV": -5.98, "lower_mark_eV": -10.4, "upper_mark_eV": -1.6}, "H 1s": {"electrons_per_atom": 0.6, "centre_eV": -5.36, "lower_mark_eV": -9.6, "upper_mark_eV": -2.6}, "Cr 3d": {"electrons_per_atom": 4.0, "centre_eV": -3.13, "lower_mark_eV": -3.6, "upper_mark_eV": -2.6}, "C 2p": {"electrons_per_atom": 2.8, "centre_eV": -4.13, "lower_mark_eV": -9.1, "upper_mark_eV": -0.6}, "O 2p": {"electrons_per_atom": 4.6, "centre_eV": -1.74, "lower_mark_eV": -3.4, "upper_mark_eV": -0.1}, "Cl 3p": {"electrons_per_atom": 5.4, "centre_eV": -1.47, "lower_mark_eV": -3.0, "upper_mark_eV": -0.3}}, "shares_within_0.3_eV_of_the_valence_band_top_percent": {"O 2p": 64, "C 2p": 22, "Cl 3p": 12, "N 2p": 1, "the rest": 1}, "shares_within_0.3_eV_of_the_conduction_band_bottom_percent": {"Cr 3d": 53, "O 2p": 37, "Cl 3p": 3, "C 2p": 1, "H 1s": 1, "the rest": 5}, "shares_of_the_highest_filled_state_percent": {"O 2p": 80, "C 2p": 13, "Cl 3p": 4, "N 2p": 1, "H 1s": 1, "the rest": 1}, "shares_of_the_lowest_empty_state_percent": {"Cr 3d": 52, "O 2p": 37, "Cl 3p": 3, "H 1s": 2, "C 2p": 1, "the rest": 5}}, "ground_state": {"method": "r²SCAN+rVV10", "program": "our DFT code", "energy_above_hull_meV_per_atom": 337, "magnetic_order": "none"}, "notes_on_the_results": {"notes": ["What a shell has below the lowest energy that is counted, as in the 2s bands of N, O and F, is left out, so its count can be short. That limit may run through a band here, so the marks and centres of N 2p may depend on it."]}, "run_times": {"this_property": ["Our DFT code, r²SCAN+rVV10 single point with density of states (34 atoms, 75 k-points, 500-point k-mesh for the density of states): 96 s on 16 vCPUs (AMD EPYC)."]}}